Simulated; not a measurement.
{"formula": "VNi3", "space_group": "I4/mmm", "property": "relaxed structure and ground state", "method": {"name": "r²SCANh", "program": "dft", "in_general": "The crystal is relaxed with density functional theory in a plane-wave PAW code, using r²SCANh, a hybrid of r²SCAN with a tenth of exact exchange, with spin. DFT starts from a learned potential's guess (PET-MAD or PET-OMat) where that lies near the starting structure, and from the starting structure too where the guess goes far. A few collinear magnetic orders are tried wherever a moment survives, and the relaxation keeps the starting symmetry unless such an order lowers it. All this is at 0 K, for perfectly ordered crystals, without zero-point energy, spin–orbit coupling, a Hubbard U or long-range dispersion forces. Here r²SCAN relaxes each crystal first and searches its magnetic orders. r²SCANh then relaxes it again on a coarser k-mesh, and its energy is corrected to the usual mesh by the change that r²SCAN shows between the two. That leaves an error of about 2 meV per atom in an insulator, and up to 20 in a metal. Where both functionals give a crystal no moments and a gap of over 0.15 eV, and r²SCAN shows that the coarser mesh displaces its structure, that is corrected in the same way.", "caveats": ["Elemental Ni's magnetic order and energy are in doubt, since its d orbitals have several states. In our tests in HSE06, a ferromagnet of lower symmetry lay 0.05 eV per atom below the cubic one that was compared."]}, "notes": ["r²SCANh began from r²SCAN's result, and ran on a coarser k-mesh. Its energy is corrected to the usual mesh by the change that r²SCAN shows between the two, which in a metal leaves it uncertain by 5 to 20 meV per atom.", "Elemental Ni's magnetic order and energy are in doubt, since its d orbitals have several states. In our tests in HSE06, a ferromagnet of lower symmetry lay 0.05 eV per atom below the cubic one that was compared."], "structure": {"cell": {"a": 3.475, "c": 7.101}, "sites": [["V", "2a", 0, 0, 0], ["Ni", "2b", 0, 0, 0.5], ["Ni", "4d", 0, 0.5, 0.25]], "relaxed_in": "r²SCANh", "starting_structure": "a measured one from the Crystallography Open Database", "before_relaxation": {"space_group": "I4/mmm", "cell": {"a": 3.54, "c": 7.22}, "sites": [["V", "2a", 0, 0, 0], ["Ni", "2b", 0, 0, 0.5], ["Ni", "4d", 0, 0.5, 0.25]]}}, "values": {"volume_Å3_per_atom": 10.72, "density_g_per_cm3": 8.8, "band_gap_eV": 0.0, "magnetic_order": "none"}, "measured": ["Measured at an unlisted temperature: a = 3.540 Å and c = 7.220 Å (High Temp. Alloys: Theory Des., Conf. Proc., page 115, 1984; COD 1537762). The relaxed volume is 5.2% smaller."], "notes_on_the_results": {"notes": ["Relaxed VNi₃: space group I4/mmm, 4 atoms in the primitive cell, 10.72 Å³ per atom, 8.80 g/cm³", "Neighbours: V has 12 Ni (4 at 2.46 and 8 at 2.48 Å) [cuboctahedron]. Ni1 has 4 V at 2.46 Å and 8 Ni at 2.48 Å [cuboctahedron]. Ni2 has 8 Ni (4 at 2.46 and 4 at 2.48 Å) and 4 V at 2.48 Å [cuboctahedron]. The shortest V–V distance is 3.47 Å.", "Formation energy: −0.182 eV per atom, from bcc V (space group Im-3m) and ferromagnetic fcc Ni (space group Fm-3m).", "Magnetism: no moments. No lower state with moments came from a search in r²SCAN, or from a start with high spins in r²SCANh.", "r²SCAN had relaxed the crystal to 10.85 Å³ per atom.", "Band gap (r²SCANh): none, so it is a metal."]}, "run_times": {"this_calculation": ["r²SCAN single point, 11 runs: from 4 s (4 atoms, 800 k-points, light settings) to 11 s (4 atoms, 4,800 k-points) on 4 vCPUs (AMD EPYC), summing to 67 s.", "r²SCAN single point (8 atoms, 500 k-points, spin-polarised, light settings): 7 s on 16 vCPUs (AMD EPYC).", "r²SCAN relaxation (4 atoms, 864 k-points, 6 steps): 7 s on 4 vCPUs (AMD EPYC).", "r²SCAN relaxation (4 atoms, 4,800 k-points, 7 steps): 10 s on 16 vCPUs (AMD EPYC).", "r²SCANh single point, 3 runs (4 atoms, 600 k-points): from 84 s to 8.1 min (both of those: spin-polarised) on 16 vCPUs (Intel Xeon), summing to 11 min.", "r²SCANh relaxation (4 atoms, 600 k-points, 4 steps): 1.7 min on 16 vCPUs (AMD EPYC).", "Together these used 3.7 vCPU-hours."]}}